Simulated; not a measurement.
{"formula": "Co3Te4", "space_group": "C2/m", "property": "plasma frequency and Fermi velocity", "method": {"name": "r²SCAN", "program": "The DFT code and BoltzTraP2 26.3.1", "known_error": "In our tests on 28 metals, its plasma frequencies missed the measured ones by 13% in the median and were mostly too high, most of all in the magnets Fe and FeSn, at 1.7 and 2.6 times the measured."}, "notes": ["BoltzTraP2 interpolated the bands from 528 irreducible k-points. The sums over the Fermi surface are at 300 K, without spin–orbit coupling. The plasma frequency is Drude's, unscreened. All electrons are taken to have one mean free path λ, which isn't calculated. Correlations that make electrons heavier are left out.", "These are the figures of the magnetic order that is given, and can change much with that order.", "The remaining notes are on the crystal's structure and ground state.", "r²SCAN can give a metal moments that are too large, or that the real one lacks, and can choose the wrong order.", "r²SCAN puts the magnetic metals Cr, Fe and Co too low in energy beside many of their compounds, so this crystal's energy above the hull may be too high."], "values": {"plasma_frequency_eV": 2.24, "rms_fermi_velocity_1e5_m_per_s": 3.44, "resistivity_times_mean_free_path_1e-16_ohm_m2": 35.0, "lowest_plasma_frequency_eV": 1.46, "highest_plasma_frequency_eV": 2.99, "resistivity_times_mean_free_path_along_best_axis_1e-16_ohm_m2": 20.2, "resistivity_times_mean_free_path_along_worst_axis_1e-16_ohm_m2": 78.7}, "structure": {"cell": {"a": 12.755, "b": 3.915, "c": 6.692, "beta": 121.33}, "sites": [["Co", "2a", 0, 0, 0], ["Co", "4i", 0.251, 0, 0.2586], ["Te", "4i", 0.133, 0, 0.4697], ["Te", "4i", 0.3687, 0, 0.0363]], "relaxed_in": "r²SCAN", "starting_structure": "a calculated one from the Alexandria database"}, "ground_state": {"method": "r²SCAN", "program": "dft", "energy_above_hull_meV_per_atom": 52, "magnetic_order": "antiferromagnetic"}, "notes_on_the_results": {"notes": ["The plasma frequency is 2.99 eV along b, 1.99 at 4° from a and 1.46 at 4° from the normal to the ab plane, with a root mean square of 2.24. On their own k-mesh, these sums have 0.33 states per eV and atom at the Fermi level.", "The resistivity times λ is 20.2 × 10⁻¹⁶ Ω m² along b, 42.9 at 8° from a and 78.7 at 8° from the normal to the ab plane, with a harmonic mean of 35.0."]}, "run_times": {"this_property": ["r²SCAN single point with band energies, 6 runs (14 atoms, 324 k-points, spin-polarised): from 28 s (bands at 264 k-points) to 73 s (bands at 320 k-points) on 16 vCPUs (AMD EPYC), summing to 5.3 min.", "BoltzTraP2, band interpolation and Boltzmann transport, 3 runs (14 atoms, 16 bands): from 3 s (72 irreducible k-points) to 5 s (528 irreducible k-points) on 4 vCPUs (Intel Xeon), summing to 12 s.", "Together these used 85 vCPU-minutes."]}}